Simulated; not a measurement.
{"formula": "Ir3Cu2", "space_group": "R-3m", "property": "magnetic ground state among collinear orders", "method": {"name": "r²SCAN", "program": "dft", "known_error": "On metals with no moment on V to Ni or in an f shell in our tests, it told rightly whether a magnet has a net moment or is an antiferromagnet in 4 of 7, gave moments to 7 of 18 that have no magnetic order, and made weak magnets' moments several times too large. Its competing phases and elements may have used any of our builds. Put on one zero, their energies agreed within 0.13 meV per atom in nine of ten, but about one magnetic run in fifty ended in another state."}, "notes": ["The moments are spins alone, and a site's is that within a sphere whose radius is about 0.4 of its atom's shortest bond.", "A label such as Ir1 counts that element's sites, in the structure's order.", "The values with spin–orbit coupling rest on a further run, with no atom moved and the spins started along c. All the others leave it out.", "The magnetic orders were compared without spin–orbit coupling, which is strong on Ir, and can change which is lowest."], "caution": "Some of these results are doubtful; see the notes after them.", "values": {"magnetic_order": "antiferromagnetic", "kind_of_order_is_decided_in_this_method": false, "net_moment_μB_per_formula_unit": 0.0, "site_moments_μB": {"Ir1": [0.3, -0.3]}, "with_spin_orbit": {"sizes_of_spin_moments_μB": {"Ir": {"from": 0.0, "to": 0.27}}}, "without_it_on_the_same_k_points": {"sizes_of_spin_moments_μB": {"Ir": {"from": 0.01, "to": 0.35}}}, "list_of_orders": [{"order": "the ground state's order (spins opposed in all of the Ir1–Ir1 pairs at 10.81 Å)", "energy_meV_per_magnetic_atom": -1.3}, {"order": "parallel spins", "energy_meV_per_magnetic_atom": 0}, {"order": "no moments", "energy_meV_per_magnetic_atom": 3.9}]}, "structure": {"cell": {"a": 2.686, "c": 32.04}, "sites": [["Ir", "3a", 0, 0, 0], ["Ir", "6c", 0, 0, 0.2007], ["Cu", "6c", 0, 0, 0.3993]], "relaxed_in": "r²SCAN", "starting_structure": "a calculated one from the Alexandria database"}, "ground_state": {"method": "r²SCAN", "program": "dft", "energy_above_hull_meV_per_atom": 73}, "notes_on_the_results": {"notes": ["By their coarse meshes of k-points, the list's energies can be several meV off.", "The magnetic order is undecided, since the lowest states are too close to rank with confidence. One of them has a net moment of 0.4 μB per formula unit, and the values are for another. Spins are parallel out to 10.75 Å, and opposed in all of the Ir1–Ir1 pairs at 10.79 Å and in all at 11.12 Å. The spins form alternating (001) layers, 10.7 Å apart. DFT often gives a metal weak moments that the real one lacks, so this one's may not be real.", "This is the lowest state found from six collinear starts. The list's distances and energies, per magnetic atom, are from rougher runs with fewer k-points, on the structure relaxed from parallel spins. With the two compared states relaxed and with the full k-points, this state lies 1.0 meV per magnetic atom below parallel spins. The atoms that count as magnetic here are 1/3 of the Ir."]}}